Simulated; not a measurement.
{"formula": "Rb2VSe5", "space_group": "C2", "property": "relaxed structure and formation energy", "method": {"name": "r²SCAN+rVV10", "program": "dft"}, "notes": ["A learned potential took the relaxation's first steps, and DFT finished it. No distortion of lower symmetry was looked for, except any that an order of spins or orbitals brings, so the crystal may be unstable against one.", "The hull is built from a list of measured and predicted phases of these elements, in the same method. Most of those were relaxed by a learned potential and then loosely by DFT, which in a few left the potential's cell as it was.", "In our tests the cohesive energies of 22 transition metals missed by 0.4 eV per atom on average, and a compound carries its elements' errors in proportion.", "A label such as Se1 counts that element's sites, in the structure's order.", "The formation energy is relative to bcc Rb, bcc V and trigonal Se.", "Our list of phases has no other structure of this formula, so none was compared.", "Its gap is called direct or indirect in the zone of the magnetic cell, which is twice as large as the crystal's primitive cell and folds its bands.", "Without a U, the gap in r²SCAN+rVV10 of a compound with moments on an open d shell can be several times too narrow.", "r²SCAN+rVV10 can choose the wrong magnetic order, or give one to a crystal that really has none."], "values": {"formation_energy_eV_per_atom": -0.905, "energy_above_hull_meV_per_atom": 56, "cohesive_energy_eV_per_atom": 3.42, "band_gap_eV": 0.83, "gap_is_direct": false, "least_direct_gap_eV": 0.89, "density_g_per_cm3": 3.99, "volume_Å3_per_atom": 32.09, "magnetic_order": "antiferromagnetic", "kind_of_order_is_decided_in_this_method": true, "net_moment_μB_per_formula_unit": 0.0, "dimensions_of_bonding": 3, "is_polar": true, "nearest_neighbours_Å": {"V–Se": 2.25, "Se–Se": 2.43, "Rb–Se": 3.39}, "neighbours": {"Rb": "8 Se at 3.39 to 4.02 Å [1 more Se at 4.60 Å]", "V": "5 Se (1 at 2.25, 2 at 2.44 and 2 at 2.48 Å)", "Se1": "1 V at 2.25 Å and 4 Rb (2 at 3.40 and 2 at 3.50 Å)", "Se2": "2 Se at 2.43 and 2.90 Å, 1 V at 2.44 Å and 3 Rb (1 at 3.39, 1 at 3.50 and 1 at 4.02 Å)", "Se3": "2 Se at 2.43 and 2.90 Å, 1 V at 2.48 Å and 3 Rb (1 at 3.42, 1 at 3.54 and 1 at 3.79 Å)"}, "lowest_mixture_of_other_formulas": [{"formula": "Rb3VSe4", "space_group": "Pnma", "share_of_atoms": 0.517, "formation_energy_eV_per_atom": -1.274, "structure_is_from": "Alexandria"}, {"formula": "Rb3VSe16", "space_group": "Fd-3", "share_of_atoms": 0.375, "formation_energy_eV_per_atom": -0.521, "structure_is_by_analogy": true}, {"formula": "V5Se8", "space_group": "C2/m", "share_of_atoms": 0.108, "formation_energy_eV_per_atom": -0.987, "structure_is_from": "the Materials Project"}], "energy_above_that_mixture_meV_per_atom": 56}, "structure": {"cell": {"a": 15.102, "b": 6.851, "c": 5.193, "beta": 107.16}, "sites": [["Rb", "4c", 0.1551, 0, 0.6459], ["V", "2a", 0, 0.3849, 0], ["Se", "2a", 0, 0.0559, 0], ["Se", "4c", 0.1155, 0.5497, 0.3653], ["Se", "4c", 0.1328, 0.471, 0.8332]], "relaxed_in": "r²SCAN+rVV10", "before_relaxation": {"source": "a calculated one from the Alexandria database", "space_group": "C2", "cell": {"a": 15.533, "b": 7.117, "c": 5.255, "beta": 107.89}, "sites": [["Rb", "4c", 0.1543, 0, 0.6527], ["V", "2a", 0, 0.3876, 0], ["Se", "2a", 0, 0.0677, 0], ["Se", "4c", 0.1143, 0.5462, 0.3626], ["Se", "4c", 0.1287, 0.4684, 0.8353]]}}, "notes_on_the_results": {"notes": ["The relaxed crystal is itself among the listed phases, one from Alexandria."], "on_the_method": {"known_error": "On compounds with a large volume per atom in our tests, it missed measured formation enthalpies by 0.06 eV per atom and volumes by 1.7% on average. Its competing phases and elements may have used any of our builds. Put on one zero, their energies agreed within 0.13 meV per atom in nine of ten, but about one magnetic run in fifty ended in another state."}}, "run_times": {"relaxation_and_ground_state": ["The learned potential PET-OMat, first guess at the structure, which DFT may not use (8 atoms): 9 s on 4 vCPUs (Intel Xeon).", "r²SCAN+rVV10 single point, 5 runs (8 atoms): from 9 s (75 k-points, light settings) to 55 s (147 k-points, spin-polarised) on 4 vCPUs (Intel Xeon), summing to 2.1 min.", "r²SCAN+rVV10 single point (8 atoms, 192 k-points, spin-polarised): 3 s on one H100 GPU.", "r²SCAN+rVV10 single point, 11 runs (spin-polarised): from 8 s (8 atoms, 96 k-points, light settings) to 46 s (32 atoms, 36 k-points, light settings) on 16 vCPUs (Intel Xeon), summing to 3.9 min.", "r²SCAN+rVV10 relaxation (8 atoms, 147 k-points, spin-polarised, 8 steps): 5 s on one H100 GPU.", "r²SCAN+rVV10 relaxation (16 atoms, 36 k-points, spin-polarised, 8 steps): 22 s on 16 vCPUs (Intel Xeon).", "r²SCAN+rVV10 relaxation (16 atoms, 36 k-points, spin-polarised, 5 steps): 8.4 min on 16 vCPUs (Intel Xeon).", "r²SCAN+rVV10 single point, 2 runs (16 atoms, 72 k-points, spin-polarised): 2.7 to 4.0 min each on 16 vCPUs (Intel Xeon).", "r²SCAN+rVV10 single point with band energies, 2 runs (16 atoms, 72 k-points, spin-polarised): 77 s (bands at 56 k-points) and 80 s (bands at 75 k-points) on 16 vCPUs (Intel Xeon).", "Together these used 6.0 vCPU-hours and 9 s of an H100."]}}